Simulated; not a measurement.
{"formula": "Ti5Si3", "space_group": "P6_3/mcm", "property": "the elastic constants, and the bulk, shear and Young's moduli, in a hybrid", "method": {"name": "small strains in a hybrid, starting from the crystal as relaxed in r²SCANh", "program": "dft", "run_in": "r²SCANh", "as_run": ["The DFT code strained the relaxed crystal in r²SCANh. Its stresses are corrected for a coarse k-mesh by runs of r²SCAN. r²SCAN has next to no gap there, so that correction is rough. With unscreened exchange a metal's shear constants may be further off."], "in_general": "The crystal is strained slightly along each independent direction, in the hybrid that relaxed it and its own magnetic order. Each cell's atoms are relaxed on a coarse k-mesh, and r²SCAN's change of stress on a fine one corrects for that, except in a magnetic or correlated insulator, or where a strain nearly closes r²SCAN's gap. The moduli are Hill's means at 0 K. The DFT code relaxes the crystal and each strained cell's atoms, and gives the stresses. Our own scripts combine them and fit the constants.", "caveats": ["Those differ slightly, which adds to the error of any difference between the runs, and can by itself fail a check."]}, "caution": "Some of these results are doubtful; see the notes after them.", "structure": {"cell": {"a": 7.424, "c": 5.097}, "sites": [["Ti", "4d", "1/3", "2/3", 0], ["Ti", "6g", 0.2507, 0, 0.25], ["Si", "6g", 0.608, 0, 0.25]], "relaxed_in": "r²SCANh", "starting_structure": "a measured one from the Crystallography Open Database"}, "values": {"bulk_modulus_in_GPa": 155, "shear_modulus_in_GPa": 109, "Young's_modulus_in_GPa": 266}, "notes_on_the_results": {"notes": ["The DFT code strained the relaxed crystal in r²SCANh. Its stresses are corrected for a coarse k-mesh by runs of r²SCAN. r²SCAN has next to no gap there, so that correction is rough. With unscreened exchange a metal's shear constants may be further off.", "Elastic constants in GPa (atoms relaxed under strains of about 2%, x along a and y in the plane of a and b): C₁₁ = 316, C₁₂ = 122, C₁₃ = 54.8, C₃₃ = 306, C₄₄ = 110.", "A polycrystal, by Hill's mean: bulk modulus 155 GPa, shear modulus 109 GPa, Young's modulus 266 GPa, Poisson's ratio 0.21.", "With 80 k-points on the coarse mesh in place of 45, the bulk and shear moduli are 155 and 110 GPa, and single strains' stiffnesses move by up to 1%.", "Held at the hybrid's lattice and not its own, and with its atoms relaxed, r²SCAN gives a bulk modulus of 153 GPa and a shear modulus of 105 GPa."], "on_the_method": {"caveats": ["With 80 k-points on the coarse mesh in place of 45, the bulk and shear moduli are 155 and 110 GPa, and single strains' stiffnesses move by up to 1%."]}}, "run_times": {"this_calculation": ["r²SCAN relaxation in a fixed cell for the elastic constants, 5 runs (16 atoms, 704 k-points): from 32 s (4 steps) to 3.1 min (5 steps) on 16 vCPUs, summing to 6.7 min.", "r²SCANh relaxation in a fixed cell for the elastic constants, 4 runs (16 atoms, 45 k-points): from 2.6 min to 7.0 min (both of those: 4 steps) on 16 vCPUs, summing to 16 min.", "r²SCAN single point for the elastic constants, 8 runs (16 atoms): from 6 s (45 k-points) to 15 s (80 k-points) on 4 vCPUs, summing to 73 s.", "r²SCAN single point for the elastic constants, 4 runs (16 atoms, 704 k-points): 5 to 17 s each on 16 vCPUs (AMD EPYC), summing to 45 s.", "r²SCANh single point for the elastic constants, 4 runs (16 atoms, 80 k-points): 50 s to 3.3 min each on 16 vCPUs, summing to 8.2 min.", "Together these used 8.5 vCPU-hours."]}}